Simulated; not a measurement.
{"formula": "ScZnAlSn", "space_group": "Pmmm", "property": "orbital make-up of the electronic states", "method": {"name": "r²SCAN, with Löwdin's projections of the states", "program": "our DFT code", "known_error": "In our tests on 61 crystals, our DFT code and VASP agreed within 0.05 eV on a centre and 1 point on a share nine times in ten, but another choice of orbitals often changes a share by 10 to 60% of itself, and typically moves a centre by 0.1 eV, or by 0.3 for an early metal's d and 0.7 for a metal's p."}, "notes": ["Our DFT code projects the states on free atoms' orbitals, made orthogonal by Löwdin's method, and our own script averages over energy, so counts and shares are approximate.", "A shell's centre is the mean energy of the middle 80% of its filled states, over all its element's atoms, and its marks are the means around their 10% and 90% points. Its count includes its share of the bonds, so a formally empty shell has one too.", "In our tests against measurement (in arXiv:1505.05245 and arXiv:2007.11150), r²SCAN put the d states of Zn and Cd 1.6 to 3.2 eV too high.", "Energies are from the Fermi level, and states are counted down to −17 eV. A shell may have gaps between its marks, so its centre is a mean and needn't be a level. Weight in a distant band can pull a mark far out, and the centre too.", "Densities of states are of both spins, and are converged to about 5%, except beside narrow peaks and in dips. Those at the Fermi level are averaged over about 0.1 eV, so beside a steep edge they take in its tail.", "The rest of the states lies in shells that aren't named, such as most elements' outer s, or in no orbital, as between the atoms. Most metals' empty p shells aren't projected on, so their neighbours' counts and shares take in part of that weight.", "The d shell of Sc is wide enough to take in part of the neighbours' states, so its weight in the filled states and at the Fermi level can be too high.", "These states are calculated without spin–orbit coupling, which would split Sn 5p.", "The remaining notes are on the crystal's structure and ground state.", "r²SCAN puts grey tin, the reference for Sn, about 0.1 eV per atom too far below white tin, the metal (against the real difference in Mehl et al., arXiv:2010.07168). So a metal's formation energy can be about 0.1 eV too high for each Sn atom, as our fit to measured intermetallics also finds, with a wide scatter. That changes its energy above the hull only where elemental Sn is a competing phase."], "values": {"filled_shells": {"Sc 3d": {"electrons_per_atom": 2.3, "centre_eV": -2.15, "lower_mark_eV": -5.8, "upper_mark_eV": -0.3}, "Zn 3d": {"electrons_per_atom": 10.0, "centre_eV": -7.82, "lower_mark_eV": -8.0, "upper_mark_eV": -7.6}, "Al 3p": {"electrons_per_atom": 2.4, "centre_eV": -3.8, "lower_mark_eV": -8.9, "upper_mark_eV": -1.0}, "Sn 5s": {"electrons_per_atom": 1.4, "centre_eV": -8.24, "lower_mark_eV": -10.4, "upper_mark_eV": -3.7}, "Sn 5p": {"electrons_per_atom": 3.1, "centre_eV": -3.8, "lower_mark_eV": -7.3, "upper_mark_eV": -1.3}}, "states_at_the_fermi_level_per_eV_per_atom": 0.39, "mean_states_per_eV_per_atom_in_ranges_from_the_fermi_level": {"−1.5 to 0 eV": 0.34, "−0.3 to 0 eV": 0.37, "0 to 0.3 eV": 0.4, "0 to 1.5 eV": 0.48}, "shares_at_the_fermi_level_percent": {"Sc 3d": 42, "Al 3p": 15, "Sn 5p": 14, "Sn 5s": 4, "Zn 3d": 1, "the rest": 24}, "states_at_the_fermi_level_per_eV_per_atom_of_its_element": {"Sc 3d": 0.65, "Zn 3d": 0.01, "Al 3p": 0.23, "Sn 5s": 0.064, "Sn 5p": 0.21}}, "structure": {"cell": {"a": 4.18, "b": 4.207, "c": 4.229}, "sites": [["Sc", "1a", 0, 0, 0], ["Zn", "1g", 0, 0.5, 0.5], ["Al", "1f", 0.5, 0.5, 0], ["Sn", "1d", 0.5, 0, 0.5]], "relaxed_in": "r²SCAN", "starting_structure": "a calculated one from the Alexandria database"}, "ground_state": {"method": "r²SCAN", "program": "our DFT code", "energy_above_hull_meV_per_atom": 58, "magnetic_order": "none"}, "notes_on_the_results": {"notes": ["Within 1.5 eV of the Fermi level the density of states, per eV and atom and averaged over about 0.1 eV, is highest (0.66) at the upper end of that range. Within 1.5 eV of the Fermi level it is lowest (0.26) at −0.75 eV."]}, "run_times": {"this_property": ["Our DFT code, r²SCAN single point with density of states (4 atoms, 9×9×9 k-mesh, 16×16×16 k-mesh for the density of states): 32 s on 4 vCPUs (AMD EPYC)."]}}